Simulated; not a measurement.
{"formula": "CaIrO3", "space_group": "Pnma", "property": "lattice thermal conductivity", "of": {"temperature_K": 600}, "method": {"name": "the phonons' Boltzmann equation with three-phonon, four-phonon and isotope scattering but none by electrons or spins, and wave-like tunnelling between branches, on forces from r²SCAN", "program": "The DFT code, phono3py 4.13 and FourPhonon 1.3, with our own scripts for the force constants", "known_error": "In our test on six metals, against the lattice's part in published calculations that have the electrons' scattering, three came within 15% and three were about 2 to 4 times too high, and four carbides and nitrides that we checked for their high values were 4 to 9 times too high."}, "notes": ["The crystal is taken as perfectly ordered, and any mixing of its elements on one kind of site, as in a solid solution, would usually lower the conductivity, and greatly if their masses differ widely.", "The conductivity is a mean over directions, for the perfect lattice as it is at 0 K, whether or not that survives to this temperature.", "The force constants were fitted to the forces in 70 randomly displaced supercells, without the long-range forces of Born charges, which need a gap.", "The forces are those of the ferromagnetic state that was calculated, at 0 K. Heat that the spins carry is left out, and so is their scattering of phonons. That scattering would lower the lattice's part, above all where the spins are disordered.", "In r²SCAN the crystal has no gap, or one of under 0.1 eV. Heat that electrons carry, which is most of a good metal's, is left out, and so is their scattering of phonons. In our test, InAs, InSb and black phosphorus, whose calculated gaps are under 0.1 eV, came within 13% of their measured conductivities. Cu, TiC and θ-TaN came within 15% of the lattice's part in published calculations that have that scattering, but W was 4 times as high. Al was about 2 to 3.5 times as high as published even without it. TiN, HfN, TaC and NbC, which were checked for their high values, were 4 to 9 times as high as published lattice parts.", "The strongest bonds set the cubic forces' share, which says little of a loosely held atom.", "The carriers' medians are weighted by the heat that each mode carries, and that of the free path needn't be the product of the other two. These medians follow whichever modes still carry the heat, so more scattering can raise them.", "Branches are counted from the lowest at each wavevector.", "The phonons' mesh has 315 wavevectors, and a listed mode's share of the heat is that of all its equivalent wavevectors together. The modes nearest Γ also stand for the longer waves that the mesh misses, so their shares, and those of the lowest frequencies, depend on the mesh. The four-phonon rates are sampled at random, so the lifetime and share of a mode that is scattered mostly that way can be far off.", "Tunnelling between branches is in the conductivity, and is left out of the shares of the heat and of the medians. Tunnelling isn't calculated again for any figure in grains, with one isotope or without four-phonon scattering.", "The grains' walls are taken to scatter every phonon.", "The heat capacity and the diffusivity too are the vibrations' alone.", "The supercells' electrons are smeared by 0.2 eV, which weakens any anomaly that comes from the Fermi surface.", "Wavevectors q are in the reciprocal axes of the conventional cell.", "The values leave out spin–orbit coupling.", "The remaining notes are on the crystal's structure and ground state.", "A real form can lie above another if it is made at high pressure or temperature. DFT can also misrank two forms, as r²SCAN puts rutile above anatase, and hcp Co above bcc.", "Without a U, r²SCAN can turn an insulating oxide or halide with moments into a metal.", "r²SCAN can give a metal moments that are too large, or that the real one lacks, and can choose the wrong order."], "caution": "Some of these results are doubtful; see the notes after them.", "structure": {"cell": {"a": 5.632, "b": 7.657, "c": 5.296}, "sites": [["Ca", "4c", 0.0653, 0.25, 0.4798], ["Ir", "4a", 0, 0, 0], ["O", "4c", 0.4593, 0.25, 0.6082], ["O", "8d", 0.1965, 0.5532, 0.69]], "relaxed_in": "r²SCAN", "starting_structure": "a calculated one from the Materials Project"}, "values": {"conductivity_W_per_m_K": 4.0, "conductivity_by_axis_W_per_m_K": {"a": 4.4, "b": 4.1, "c": 3.5}, "isotopically_pure_conductivity_W_per_m_K": 4.0, "conductivity_in_100_nm_grains_W_per_m_K": 3.3, "lattice_thermal_diffusivity_mm2_per_s": 1.2, "isochoric_heat_capacity_MJ_per_m3_K": 3.4, "heat_carriers": {"median_free_path_nm": 14, "median_speed_km_per_s": 2.9, "median_lifetime_ps": 4.4, "percent_of_heat_capacity_that_carries_half_the_heat": 1.0}, "frequency_below_which_heat_is_carried_cm-1": {"50%": 73, "90%": 203}, "percent_of_heat_by_frequency_cm-1": {"0 to 50": 22, "50 to 100": 47, "100 to 150": 16, "150 to 200": 5, "200 to 250": 2, "250 to 300": 2, "300 to 350": 1, "over 350": 5}, "percent_of_heat_by_branch": {"1": 23, "2": 19, "3": 27, "4": 4, "5": 5, "6": 1, "7 to 60": 20}, "modes_that_carry_the_most_heat": [{"branch": 3, "at": "q = (1/7, 0, 0)", "equivalent_wavevectors": 2, "frequency_cm-1": 54, "speed_km_per_s": 6.2, "lifetime_ps": 18, "percent_of_heat": 4.4}, {"branch": 3, "at": "q = (0, 1/5, 0)", "equivalent_wavevectors": 2, "frequency_cm-1": 54, "speed_km_per_s": 6.0, "lifetime_ps": 13, "percent_of_heat": 3.2}, {"branch": 3, "at": "q = (0, 0, 1/9)", "equivalent_wavevectors": 2, "frequency_cm-1": 38, "speed_km_per_s": 5.4, "lifetime_ps": 22, "percent_of_heat": 3.1}, {"branch": 3, "at": "q = (0, 1/5, 1/9)", "equivalent_wavevectors": 4, "frequency_cm-1": 62, "speed_km_per_s": 5.4, "lifetime_ps": 8.9, "percent_of_heat": 2.7}, {"branch": 3, "at": "q = (1/7, 0, 1/9)", "equivalent_wavevectors": 4, "frequency_cm-1": 69, "speed_km_per_s": 6.0, "lifetime_ps": 7.4, "percent_of_heat": 2.7}, {"branch": 3, "at": "q = (1/7, 1/5, 1/9)", "equivalent_wavevectors": 8, "frequency_cm-1": 83, "speed_km_per_s": 5.4, "lifetime_ps": 4.8, "percent_of_heat": 2.7}, {"branch": 3, "at": "q = (1/7, 1/5, 0)", "equivalent_wavevectors": 4, "frequency_cm-1": 74, "speed_km_per_s": 5.7, "lifetime_ps": 7.2, "percent_of_heat": 2.5}, {"branch": 2, "at": "q = (1/7, 1/5, 1/9)", "equivalent_wavevectors": 8, "frequency_cm-1": 47, "speed_km_per_s": 3.2, "lifetime_ps": 9.1, "percent_of_heat": 1.8}], "heat_capacity_weighted_anharmonic_linewidth_percent_of_frequency": 4.2, "that_linewidth_without_four_phonon_scattering_percent": 2.6, "cubic_forces_at_classical_thermal_displacements_percent_of_harmonic": 24, "four_phonon_percent_of_heat_carrying_phonons_scattering": 17, "tunnelling_percent_of_conductivity": 13}, "ground_state": {"method": "r²SCAN", "program": "dft", "energy_above_hull_meV_per_atom": 39, "magnetic_order": "ferromagnetic"}, "notes_on_the_results": {"notes": ["The conductivity would be 21% higher without four-phonon scattering, and unchanged in the relaxation-time approximation.", "Our own correction for the longest sound waves, which phono3py's mesh samples poorly, gives 12% of the conductivity.", "At 600 K its phonons are strongly damped. Heat then also shifts their frequencies, which is left out, and can change the value by a third or more.", "A separate calculation of its harmonic spectrum, by frozen waves, found no imaginary mode at its own wavevectors.", "The remaining notes are on the crystal's structure and ground state.", "The crystal lies 39 meV per atom above another structure of this formula, a measured one (COD 9010357) in space group Cmcm.", "The moments vanish in a run with spin–orbit coupling, so the magnetic order that is given may exist only without it."]}, "run_times": {"this_property": ["Drawing of randomly displaced supercells: 2 s on 4 vCPUs (AMD EPYC).", "r²SCAN single point, 74 runs (spin-polarised): from 47 s (60 atoms, 30 k-points) to 4.5 min (100 atoms, 48 k-points) on 16 vCPUs, summing to 2.3 h.", "phono3py and FourPhonon, phonon Boltzmann transport with three-phonon scattering and randomly sampled four-phonon processes, after a fit of force constants to given forces (20 atoms, 315 three-phonon q-points): 4.5 min on 16 vCPUs (AMD EPYC).", "Together these used 38 vCPU-hours."]}}